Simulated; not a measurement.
{"formula": "Sr2Pd4Si3", "space_group": "Cmce", "property": "optical response and colour of a metal", "method": {"name": "r²SCAN", "program": "dft", "known_error": "In our tests on 21 metals, its reflectance near 633 nm missed the measured one by 4 percentage points in the median, but by 19 to 28 in copper, TiN and AuAl₂, and in an earlier test by 38 in VN."}, "notes": ["The spectrum is that of independent particles, without local fields or spin–orbit coupling. The free electrons' damping isn't calculated, but taken as 0.1 eV. The transitions between bands are smeared by 0.1 eV, and their lifetimes, which would smooth peaks and dips, are left out.", "A reflectance is a flat surface's at normal incidence, and the colour is that of its mirror reflection in daylight. They and ε are means over polarisations. The film is free-standing and has that mean ε, and the sunlight is AM1.5G. The sphere is far smaller than the wavelength, and a value for a range is a mean over photon energy.", "The lowest plasmon is taken as the first energy at which ε₁ rises through zero with an ε₂ under 2, or under 5 if that zero is sharp. The strongest peak of energy loss can lie far higher. Over 8 eV ε₁ often grazes zero, so the plasmon can be many eV wide, and another zero could have counted. Its energy hasn't been tested against measurement."], "values": {"unscreened_plasma_energy_of_free_electrons_eV": 3.43, "least_unscreened_plasma_energy_over_polarisations_eV": 3.33, "polarisation_of_plasmon_and_onset": "none, as they are those of the mean ε", "lowest_plasmon_eV": 14.06, "interband_onset_eV": null, "reflectance_percent": {"450 nm": 44, "550 nm": 52, "633 nm": 60, "650 nm": 59}, "permittivity_at_633_nm": {"ε1": -7.1, "ε2": 16}, "interband_ε2": {"0.5 eV": 58, "0.75 eV": 44, "1 eV": 34, "1.25 eV": 26, "1.5 eV": 22, "2 eV": 14, "3 eV": 7.7, "5 eV": 6.4}, "plasmonic_quality_−ε1/ε2_at_633_nm": 0.46, "colour_CIELAB": {"L*": 78, "a*": 3, "b*": 10, "C*": 10}, "sunlight_absorbed_by_an_opaque_piece_percent": 42, "daylight_through_a_10_nm_film_percent": 37, "width_of_hyperbolic_range_eV": 0.0, "absorption_of_a_small_sphere_in_water_um2_per_um3": {"400 to 700 nm": 25, "700 to 1350 nm": 6.0}, "mean_interband_ε2_from_800_to_2500_nm": 35}, "structure": {"cell": {"a": 5.584, "b": 15.654, "c": 7.549}, "sites": [["Sr", "8f", 0, 0.1035, 0.4042], ["Pd", "8e", 0.25, 0.4276, 0.25], ["Pd", "8f", 0, 0.1953, 0.0148], ["Si", "4a", 0, 0, 0], ["Si", "8e", 0.25, 0.2702, 0.25]], "relaxed_in": "r²SCAN", "starting_structure": "a guess, made by putting other elements into a known structure and scaling its cell"}, "ground_state": {"method": "r²SCAN", "program": "dft", "energy_above_hull_meV_per_atom": 135, "magnetic_order": "none"}, "notes_on_the_results": {"notes": ["The free electrons' plasma energy is 3.43 eV (3.5 along a, 3.3 along b and 3.5 along c). The mean ε₁ first rises through zero at 3.19 eV, but with an ε₂ of 7.2 that is too damped to count as a plasmon. The lowest zero that is sharp, or has little loss, is the plasmon at 14.06 eV.", "The mean ε₂ of the transitions between bands is already over 1 at 0.3 eV, the lowest energy that is looked at, so no onset is given. A clear window, in which it stays under 1 just above the plasmon, is looked for only where the plasmon lies under 5 eV.", "At 633 nm, by axis, ε is −9.2 + 18i along a, −3.1 + 13i along b and −9.0 + 16i along c. Depending on the polarisation, it reflects 64% along a, 52% along b and 64% along c, a contrast of 12 points.", "The absorption of a small sphere of it in water has no strong, clear peak between 0.5 and 5 eV, but rises to 54 μm² per μm³ by 5 eV. The sphere's plasmon needs ε₁ near −3.5 and a small ε₂.", "From 3.03 eV to 4.40 eV, ε₁ is negative for one polarisation and positive for another, and that is the widest of several such stretches. But to count as hyperbolic it has to be larger in size than ε₂ in both, and no such range is 0.05 eV wide. Within that stretch it comes nearest at 4.04 eV, where ε is −1.2 + 6.0i along a, 1.8 + 6.8i along b and 0.91 + 8.2i along c."]}, "run_times": {"this_property": ["r²SCAN single point with independent-particle optics (18 atoms, 192 k-points, 96-point k-mesh for the optics, 262 bands, k·p interpolation between the k-points): 93 s on 16 vCPUs (Intel Xeon)."]}}